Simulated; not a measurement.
{"formula": "Na3Cu2SbO6", "space_group": "C2/m", "property": "orbital make-up of the electronic states", "method": {"name": "r²SCAN+U (U = 3 eV on Cu), with Löwdin's projections of the states", "program": "our DFT code", "known_error": "In our tests on eleven compounds of Cr to Ni, VASP's U, which acts on other orbitals than our DFT code's, gave the d states 1 to 9 points more of the valence edge, in one made the lowest empty state another band's, and moved the d states' centre up by up to 0.4 eV and the anion's p down by up to 0.6 in the five where those were compared, while another choice of orbitals often changes a share by 10 to 60% of itself."}, "notes": ["Our DFT code projects the states on free atoms' orbitals, made orthogonal by Löwdin's method, and our own script averages over energy, so counts and shares are approximate.", "A shell's centre is the mean energy of the middle 80% of its filled states, over all its element's atoms, and its marks are the means around their 10% and 90% points. Its count includes its share of the bonds, so a formally empty shell has one too.", "What a shell has below the lowest energy that is counted, as in the 2s bands of N, O and F, is left out, so its count can be short.", "Energies are from the valence-band top, and states are counted down to −12 eV, or −17 for Sb 5s. A shell may have gaps between its marks, so its centre is a mean and needn't be a level. Weight in a distant band can pull a mark far out, and the centre too.", "The U lowers the filled states of the shell that it acts on and raises the empty ones, so these figures depend on its size.", "The shares of the highest filled and the lowest empty state are means over any states that are degenerate with them. Those within 0.3 eV can differ, since a flatter band nearby can outweigh that state.", "The rest of the states lies in shells that aren't named, such as most elements' outer s, or in no orbital, as between the atoms. Most metals' empty p shells aren't projected on, so their neighbours' counts and shares take in part of that weight.", "These states are calculated without spin–orbit coupling, which would split Sb 5p.", "The remaining notes are on the crystal's structure and ground state.", "In our tests on ten oxides and oxychlorides of divalent Cu, the gap in r²SCAN with a U missed measured ones by 0.4 eV on average, and was from 1.0 too narrow to 0.4 too wide.", "r²SCAN+U can choose the wrong magnetic order, or give one to a crystal that really has none."], "caution": "The crystal's structure or ground state is in some doubt; see the notes after the results.", "values": {"filled_shells": {"Cu 3d": {"electrons_per_atom": 9.2, "centre_eV": -3.18, "lower_mark_eV": -5.2, "upper_mark_eV": -1.1}, "Sb 5s": {"electrons_per_atom": 0.7, "centre_eV": -7.82, "lower_mark_eV": -7.9, "upper_mark_eV": -6.1}, "Sb 5p": {"electrons_per_atom": 1.1, "centre_eV": -4.56, "lower_mark_eV": -5.6, "upper_mark_eV": -2.5}, "O 2p": {"electrons_per_atom": 5.2, "centre_eV": -2.49, "lower_mark_eV": -5.2, "upper_mark_eV": -0.6}}, "shares_within_0.3_eV_of_the_valence_band_top_percent": {"O 2p": 73, "Cu 3d": 24, "the rest": 3}, "shares_within_0.3_eV_of_the_conduction_band_bottom_percent": {"Cu 3d": 65, "O 2p": 30, "Sb 5p": 1, "the rest": 5}, "shares_of_the_highest_filled_state_percent": {"O 2p": 76, "Cu 3d": 22, "the rest": 2}, "shares_of_the_lowest_empty_state_percent": {"Cu 3d": 66, "O 2p": 26, "Sb 5p": 1, "the rest": 6}}, "structure": {"cell": {"a": 5.698, "b": 8.854, "c": 5.815, "beta": 113.56}, "sites": [["Na", "2a", 0, 0, 0], ["Na", "4g", 0, 0.3271, 0], ["Cu", "4h", 0, 0.1665, 0.5], ["Sb", "2d", 0, 0.5, 0.5], ["O", "4i", 0.246, 0, 0.6757], ["O", "8j", 0.202, 0.3363, 0.7224]], "relaxed_in": "r²SCAN+U (U = 3 eV on Cu)", "starting_structure": "a calculated one from the Materials Project"}, "ground_state": {"method": "r²SCAN+U", "program": "our DFT code", "energy_above_hull_meV_per_atom": 0, "magnetic_order": "antiferromagnetic"}, "notes_on_the_results": {"notes": ["The remaining notes are on the crystal's structure and ground state.", "The electrons with a U may settle in several states, and this is the lowest that a search found in this cell."]}, "run_times": {"this_property": ["Our DFT code, r²SCAN+U single point with density of states (24 atoms, 75 k-points, 770-point k-mesh for the density of states, spin-polarised): 2.7 min on 16 vCPUs (AMD EPYC)."]}}